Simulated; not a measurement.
{"material": "amorphous Pb₄₆Bi₃₉W₁₅ oxide", "family": "optical oxide films and glasses", "design": {"base": "Pb", "second": "W", "second_percent": 15, "third": "Bi", "third_percent": 39, "fourth": null, "fourth_percent": 0}, "nominal_atomic_percent": {"Bi": 15.63, "O": 59.92, "Pb": 18.44, "W": 6.01}, "method": "The learned potential PET-MAD-S 1.6 cooled 6 melts of about 101 atoms (starting temperature 4000 to 4500 K) at 88 to 99 K/ps, with its pressure corrected to DFT's, to 45% of their starting temperature, and then to 300 K in a few ps. r²SCAN+rVV10 then relaxed each glass's atoms and volume at 0 K. Springs kept the hot anions from pairing. So fast a quench leaves more disorder than a real glass has, and the composition may really crystallise or unmix. VASP then calculated the cells in r²SCAN+rVV10 at one k-point, without spin. A cell counts as relaxed if no force is over 0.15 eV/Å. A learned potential proposes how the ions follow a strain or a field, and directions in which it slides are pinned. That can leave one cell's modulus a fifth too high. The moduli are Voigt's averages, an upper bound. Neighbours are counted within 1.32 times the cation's usual distance to its three nearest anions, and their means are over the cations. The mean bond length averages each kind of bond's median. The formation energy is from the elements' crystals and molecules, whose runs had their own cutoff and k-meshes, with no correction. The electrons' responses are plain r²SCAN's. The spectrum is of independent electrons on a finer mesh, with the empty bands raised by HSE06's shift. Tauc's line is fitted where α is 30,000 to 200,000 per cm, and no gap is given where it ends well below the cells' lowest transitions. The index is at 633 nm, from ε∞ in a finite field, with that spectrum's dispersion.", "check_against_measurements": {"summary": "Against measurements on dense films and bulk glasses of oxides and oxynitrides, this method's mean error, and its root-mean-square error in a change, were: density 1% low and 5% (45 cases); Young's modulus 18% low and 21% (29 cases); index 1% high and 3% (34 cases); dielectric constant κ 3% low and 37% (76 cases); Tauc gap 13% low and 23% (31 cases, and 1 with no value). Over amorphous materials of all sorts, they were 1% high and 2% for 50 bond lengths, and 1% high and 13% for 53 coordination numbers. No formation energy or thermal conductivity was compared.", "properties": {"density": {"bar": "met", "least_change_taken_as_resolved": "12%"}, "Young's modulus": {"bar": "missed, with an error in a change of 21% (23% among films), against a bar of 11% and 64% for predicting no change", "least_change_taken_as_resolved": "26%"}, "refractive index": {"bar": "missed, with an error in a change of 4.1% among films, against a bar of 3.5% and 19% for predicting no change", "least_change_taken_as_resolved": "7%"}, "dielectric constant κ": {"bar": "missed, with an error in a change of 37% (45% among films), against a bar of 15% and 90% for predicting no change", "least_change_taken_as_resolved": "57%"}, "Tauc gap": {"bar": "missed, with an error in a change of 23%, against a bar of 9% and 39% for predicting no change", "least_change_taken_as_resolved": "26%"}, "mean bond length": {"bar": "missed, with an error in a change of 2.7% among films, against a bar of 2% and 22% for predicting no change", "least_change_taken_as_resolved": "4%"}, "mean coordination number": {"bar": "missed, with an error in a change of 13% (15% among films), against a bar of 10% and 69% for predicting no change", "least_change_taken_as_resolved": "17%"}}}, "density_g_per_cm3": {"mean": 8.237, "standard_error": 0.104, "cells": 6}, "youngs_modulus_gpa": {"mean": 33.635, "standard_error": 1.264, "cells": 6}, "refractive_index": {"mean": 2.345, "standard_error": 0.037, "cells": 4}, "static_dielectric_constant": {"mean": 24.208, "standard_error": 1.281, "cells": 4}, "tauc_gap_ev": {"mean": 3.056, "standard_error": 0.029, "cells": 4}, "mean_coordination": {"mean": 4.861, "standard_error": 0.028, "cells": 6}, "mean_bond_length_angstrom": {"mean": 2.258, "standard_error": 0.005, "cells": 6}, "formation_energy_ev_per_atom": {"mean": -1.526, "standard_error": 0.003, "cells": 6}, "reuss_lower_bound_on_youngs_modulus_gpa": 26.285, "neighbours": {"Bi": {"O": {"number": 5.156, "median_distance_angstrom": 2.269}}, "O": {"Bi": {"number": 1.36, "median_distance_angstrom": 2.269}, "Pb": {"number": 1.412, "median_distance_angstrom": 2.392}, "W": {"number": 0.486, "median_distance_angstrom": 1.837}}, "Pb": {"O": {"number": 4.589, "median_distance_angstrom": 2.392}}, "W": {"O": {"number": 4.917, "median_distance_angstrom": 1.837}}}, "spectrum": {"note": "Near and below the gap it includes the defect states that so fast a quench leaves.", "photon_energy_ev": [2.1, 2.6, 3.1, 3.6, 4.1, 4.6, 5.1, 5.6, 6.1], "epsilon_2": [0.0, 0.0, 0.068, 0.996, 2.943, 4.425, 5.629, 6.242, 6.41]}, "notes_on_the_results": {"remarks": ["Cell 2's response to a field is kept, but is doubtful. ", "Cell 3's response to a field is kept, but is doubtful. ", "HSE06's highest filled and lowest empty levels at Γ, which may be a defect's, lie 3.16, 3.20, 3.06, 3.04 eV apart in the cells. It puts the six levels on each side of the gap 0.68 eV further apart, on average, than r²SCAN does.", "Tauc's line is fitted to the cells' mean r²SCAN spectrum of independent electrons, raised by that much, where α is 30,000 to 200,000 cm⁻¹. α first reaches 10,000 cm⁻¹ at 3.25 eV and 100,000 cm⁻¹ at 3.80 eV.", "The cells' own indices are 2.259, 2.329, 2.437, 2.353, and those cells' mean density is 8.299 g/cm³."]}, "run_times": ["melt and quench on the learned potential PET-MAD-S 1.6 (with VASP's single points, to correct its pressure), 6 runs (100 to 102 atoms): 5,118 to 7,899 s each on 4 vCPUs (AMD EPYC, Intel Xeon).", "r²SCAN+rVV10 relaxation in VASP, 6 runs (100 to 102 atoms): 3,079 to 7,861 s each on 16 vCPUs (AMD EPYC, Intel Xeon).", "r²SCAN response to a field in VASP, 4 runs (100 to 102 atoms): 3,224 to 8,427 s each on 16 vCPUs (AMD EPYC, Intel Xeon).", "r²SCAN+rVV10 force constants in VASP, 4 runs (100 to 102 atoms): 754 to 860 s each on 16 vCPUs (AMD EPYC).", "r²SCAN+rVV10 elastic constants in VASP, 6 runs (100 to 102 atoms): 1,171 to 2,383 s each on 16 vCPUs (AMD EPYC, Intel Xeon).", "HSE06 levels in VASP, 4 runs (100 to 102 atoms): 343 to 724 s each on 16 vCPUs (AMD EPYC, Intel Xeon).", "r²SCAN optical spectrum in VASP, 4 runs (100 to 102 atoms): 876 to 1,815 s each on 16 vCPUs (AMD EPYC, Intel Xeon).", "a step, with no result, 2 runs: 6,592 to 6,883 s each on 16 vCPUs (AMD EPYC)."]}